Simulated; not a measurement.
{"property": "local vibrational modes of a defect", "host": "bulk 2H-MoS₂", "formula": "MoS2", "defect": "Cl on a site of S paired with N on a site of S", "symbol": "Cl_S–N_S", "charge": "0", "space_group_of_the_host": "P6_3/mmc", "series": ["Local modes of N on a site of S paired with another defect, in bulk 2H-MoS₂", "Local modes of Cl_S–N_S in bulk 2H-MoS₂, by charge", "Local modes of Cl_S–N_S(0) across hosts"], "method": "Every value is calculated by DFT, and not measured, in the plane-wave PAW program VASP 6.6.1, and is in the meta-GGA r²SCAN unless it's under another method's name. The cell has 72 sites, on the measured lattice (Physical Review B 65, 0921051, 2002), with one mean-value k-point, a cutoff of 500 eV and the PAW files Cl_GW, Mo_sv_GW, N_GW_new and S_GW. Each run began with a rough one in PBEsol. The form and spin that it starts from were the lowest at this charge in HSE06, in a search of many sites, shapes and spins in our DFT code, on an earlier build, in which this charge is stable for some Fermi levels. That leaves out states whose carrier spreads into the host's bands. Such a search misses a lower form in about 4% of cases. r²SCAN relaxed that start, and moved the light atom (N#1) by ±0.02 Å along three axes. The other force constants began as the perfect supercell's in r²SCAN, with guessed springs for new bonds. Those that a local mode needs were then calculated, by further moves along it, until at least 95% of it lay along calculated moves. That analysis is by our own code. To compare methods, the screened hybrid HSE06 and the GGAs PBEsol and RPBE were each set to relax the defect in that cell, and to move it there along the highest of those modes, up to three (only the highest of a degenerate set), allowing for a small change in their shape. All keep that one lattice. Each method's own would change its values. There is no dispersion term, spin–orbit coupling, temperature or zero-point expansion of the lattice.", "lab_check": "For modes of heavier atoms, r²SCAN passed a check against 45 measured lines in semiconductors, with none in an oxide. It found no mode for one. Its harmonic values of the rest were 2.0% off on average and 9% at worst, and its changes between defects in one host were 8% off, with the right sign in 269 of the 270 that were over 3%. HSE06 was about 2% off, and PBEsol and RPBE 3 to 4% too low. Over both H and heavier atoms, 45 isotope shifts were 4.6% off. Most of the measured lines were read in abstracts, reviews and tables, and no mode in a gap of the host's bands was among them.", "known_error": "In 95 defects in oxides, nitrides and other crystals with wide gaps, a cell of about twice this size changed local modes by 0.5% on average and 2.6% at most, but for one that relaxed otherwise. A 2×2×2 k-mesh changed those of about 120 defects by 0.2% on average and 3% at most. Harder PAW files at 950 eV changed 115 defects' modes by 0.5% on average and 7% at most. Moving every atom changed three defects' by at most 0.2%. A mode near a band's edge can count as local in one cell and not in another, and one can be missed if it's weakly localised, above all in a gap, or if it lies mostly on a displaced neighbour. Under 1,000 cm⁻¹ HSE06's values, which come from its forces, are now and then rough. ", "definitions": "A local mode here lies outside the perfect crystal's phonon bands (over 1% above their top, or in a gap and 2.5% clear of them), and has at least 30% of its kinetic energy on the light atoms and their neighbours. The defect's other atoms may have modes of their own, which are given apart, and only where they were calculated and lie over 2% above the bands. The point group is that of the atoms within about 3 Å of the defect, to 0.05 Å. Modes that it makes degenerate are given as one, at their mean, since the cell's shape and its k-points can split them, and can lower the point group too. Wavenumbers are harmonic unless they're called anharmonic, and are for each element's commonest isotope. Whether a mode shows in infrared absorption or Raman scattering isn't calculated. A light atom's force constants and own wavenumbers are with every other atom held, along its three principal axes, and aren't lines of a spectrum. Its quartiles are those of the wavenumbers among which its kinetic energy along that axis is shared once all atoms move. Inside the host's bands these are rough, since they rest mostly on the perfect crystal's force constants, and are no sharp lines. A small v is a vacancy.", "structure_in_r²SCAN": {"shape": "One N lies 0.63 Å from a 3-fold site of S, with 3 Mo at 1.99 Å. One Cl lies on a 3-fold site of S, with 3 Mo at 2.52 Å, 1 N at 2.75 Å and 6 S at 3.19 Å. Those two atoms are 2.75 Å apart.", "point_group": "C3v", "atoms_Å": {"N#1": "0.000 0.000 0.000", "Mo#2": "-1.523 0.876 0.938", "Mo#3": "1.522 0.877 0.939", "Mo#4": "-0.001 -1.756 0.940", "Cl#5": "0.000 -0.003 2.748"}, "largest_force_left_eV/Å": 0.006}, "electrons_in_r²SCAN": {"net_spin_μB": 0, "least_gap_within_one_spin_at_the_k_point_eV": 1.2, "energies_of_other_net_spins_above_it_unrelaxed_eV": {"2 μB": 1.09}}, "top_of_the_host's_phonon_bands_in_r²SCAN": "476 cm⁻¹, from the force constants of a perfect cell of 120 sites. Those lack the long-range field of the longest longitudinal optical waves, which may lie higher, or in a gap. Without that field a gap among the optical bands can also close, and a mode in it then isn't listed.", "local_modes": [{"r²SCAN_wavenumber_cm⁻¹": 590, "degeneracy": 2, "split_in_this_cell_into_cm⁻¹": [592, 587], "lies": "24% above the host's phonon bands", "shares_of_its_kinetic_energy": {"N#1": 0.92, "Mo#4": 0.02, "Mo#2": 0.02, "Mo#3": 0.02}, "isotopes_in_r²SCAN": [{"change": "¹⁵N in place of ¹⁴N at N#1", "wavenumber_cm⁻¹": 571, "shift_cm⁻¹": -18.4}], "by_method_cm⁻¹": {"r²SCAN": 592, "HSE06": 595, "PBEsol": 588, "RPBE": 576}, "methods'_range_as_%_of_their_mean": 3.1}, {"r²SCAN_wavenumber_cm⁻¹": 567, "degeneracy": 1, "lies": "19% above the host's phonon bands", "shares_of_its_kinetic_energy": {"N#1": 0.86, "Cl#5": 0.04, "Mo#3": 0.03, "Mo#4": 0.03, "Mo#2": 0.03}, "moves_for_a_longest_of_1": {"N#1": "0.00 -0.01 -1.00", "Mo#2": "-0.05 0.03 0.04", "Mo#3": "0.05 0.03 0.04", "Mo#4": "0.00 -0.05 0.05", "Cl#5": "0.00 0.00 0.14"}, "changes_of_bonds_with_those_moves": {"N#1–Mo#4": 0.53, "N#1–Mo#3": 0.54, "N#1–Mo#2": 0.55}, "direction_of_N#1's_move": "1° from the c axis", "isotopes_in_r²SCAN": [{"change": "¹⁵N in place of ¹⁴N at N#1", "wavenumber_cm⁻¹": 551, "shift_cm⁻¹": -16.4}], "by_method_cm⁻¹": {"r²SCAN": 567, "HSE06": 577, "PBEsol": 561, "RPBE": 547}, "methods'_range_as_%_of_their_mean": 5.3}, {"r²SCAN_wavenumber_cm⁻¹": 258, "degeneracy": 1, "lies": "in the gap between the host's phonon bands, from 241 to 287 cm⁻¹", "motion": "It's mostly a motion of other atoms, with under a tenth of its kinetic energy on N#1.", "shares_of_its_kinetic_energy": {"Mo#2": 0.24, "Mo#3": 0.17, "Mo#4": 0.17, "N#1": 0.03}, "moves_for_a_longest_of_1": {"N#1": "-0.07 0.02 0.97", "Mo#2": "-0.88 0.47 -0.07", "Mo#3": "0.76 0.37 -0.03", "Mo#4": "0.03 -0.84 -0.03", "Cl#5": "0.31 -0.18 0.17"}, "changes_of_bonds_with_those_moves": {"N#1–Mo#4": 0.3, "N#1–Mo#3": 0.32, "N#1–Mo#2": 0.33}, "isotopes_in_r²SCAN": [{"change": "¹⁵N in place of ¹⁴N at N#1", "wavenumber_cm⁻¹": 258, "shift_cm⁻¹": -0.3}], "by_method_cm⁻¹": {"r²SCAN": 258, "HSE06": 263, "PBEsol": 252, "RPBE": 252}, "methods'_range_as_%_of_their_mean": 4.5}], "light_atoms_in_r²SCAN": [{"atom": "N#1", "neighbours_Å": {"Mo#4": 1.992, "Mo#3": 1.992, "Mo#2": 1.992}, "principal_axes": [{"axis": "-1.00 -0.07 0.00", "force_constant_eV/Å²": 16.9, "own_wavenumber_cm⁻¹": 573, "quartiles_cm⁻¹": [590, 590, 590]}, {"axis": "-0.07 1.00 -0.01", "force_constant_eV/Å²": 16.6, "own_wavenumber_cm⁻¹": 568, "quartiles_cm⁻¹": [590, 590, 590]}, {"axis": "0.00 0.01 1.00", "force_constant_eV/Å²": 14.7, "own_wavenumber_cm⁻¹": 535, "quartiles_cm⁻¹": [570, 570, 570]}]}], "bonds_by_method_Å": {"mean from N#1 to Mo#4, Mo#3 and Mo#2": {"r²SCAN": 1.992, "HSE06": 1.984, "PBEsol": 1.989, "RPBE": 2.004}}, "host_crystal": {"primitive_cell_Å": ["3.1690 0.0000 0.0000", "-1.5845 2.7444 0.0000", "0.0000 0.0000 12.3240"], "supercell_matrices": {"72 sites": [[2, 4, 0], [2, -2, 0], [-1, 0, -1]]}}, "run_times": ["r²SCAN relaxation, force constants and local modes, in VASP, in the small cell (72 atoms): 2,604 s on 16 vCPUs (AMD EPYC).", "HSE06 relaxation and displacements, in VASP, in the small cell (72 atoms): 8,293 s on 32 vCPUs (AMD EPYC).", "PBEsol relaxation and displacements, in VASP, in the small cell (72 atoms): 685 s on 16 vCPUs (AMD EPYC).", "RPBE relaxation and displacements, in VASP, in the small cell (72 atoms): 495 s on 16 vCPUs (AMD EPYC).", "r²SCAN single point at another spin, in VASP, in the small cell (72 atoms): 230 s on 16 vCPUs (AMD EPYC)."]}